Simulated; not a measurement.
{"material": "amorphous Si₂₀Te₈₀", "nominal_atomic_percent": {"Si": 20.0, "Te": 80.0}, "how_its_cells_were_made": "A learned potential (a NEP) cooled 6 melts of about 100 atoms (starting temperature 1200 K) at 0.7 K/ps, under 0.3 GPa, and another, PET-MAD, annealed them. VASP, in r²SCAN+rVV10 without spin, then relaxed each glass's atoms and volume at 0 K. The melts were cooled under a load, which was chosen to bring six trial glasses near their measured densities. So fast a quench leaves more disorder than a real glass has, and the composition may really crystallise or unmix.", "cells": 6, "density": {"method": "The volume that VASP's r²SCAN+rVV10 gave after the learned potential's quench.", "known_error": "It was about 4% under the measured density in 32 chalcogenide glasses and films.", "g_per_cm3": 4.91}, "thermal_conductivity": {"method": "Calculated by the harmonic theory of Allen and Feldman, in r²SCAN+rVV10 without spin, by our plane-wave PAW DFT code. That relaxed each cell's atoms again at its volume, to 0.003 eV/Å, and found its force constants by perturbation theory, at 300 eV and Γ. They were interpolated to 4×4×4 wavevectors, with the long-ranged forces of the Born charges. Those forces are left out in cells 2 and 6, where the filled and empty levels at that k-point, which may be a defect's, lie within 0.5 eV, and the levels there are smeared by 0.05 eV. A mode's diffusivity sums its couplings to the others by the heat flux, and we gave that sum's delta function a Gaussian's standard deviation of 0.28 to 0.29 meV, which is four spacings of the lower half of the modes. The modes have Bose–Einstein statistics, and the structure is frozen at every temperature. Anharmonicity, the long free paths of sound waves, any electrons' heat and a film's interfaces are left out.", "known_error": "It usually reads low, and it failed its check on changes. For about 35 chalcogenide glasses and films at room temperature, it gave a median of about 0.75 of the measured value, and 0.6 to 1.15 for eight in ten. Most bulk selenides read about 0.7, as did Ge₂Sb₂Te₅, the best-measured film, while one laboratory's films and two Te-rich glasses mostly read high. It followed the changes among bulk Ge–Ga–Se glasses, but among like tellurides it did worse than assuming none. Other temperatures are unchecked, and many such glasses soften or crystallise below 600 K.", "numerical_tests": "In tests on about ten chalcogenide cells, another k-point moved the value at 300 K by up to 4%, and the recommended 500 eV by about 1% at most. Leaving out the Born charges' forces lowered it by 2 to 6%. VASP's force constants, with our own sum, gave 7% more in one cell. Twice the atoms moved GeSe₂'s by −1 ± 3%.", "cautions": ["Some of these results are doubtful; see the notes after them."], "at_300_k_w_per_m_k": 0.112, "its_standard_error_over_the_cells": 0.002, "by_cell_at_300_k_w_per_m_k": {"1": 0.114, "2": 0.108, "3": 0.12, "4": 0.105, "5": 0.113, "6": 0.111}, "thermal_diffusivity_at_300_k_mm2_per_s": 0.104, "by_temperature_w_per_m_k": {"100 K": 0.105, "150 K": 0.109, "200 K": 0.11, "250 K": 0.111, "300 K": 0.112, "400 K": 0.112, "500 K": 0.113, "600 K": 0.113}, "notes_on_the_results": {"cautions": ["In cell 4, some interpolated modes away from Γ are imaginary, and are left out."]}}, "minimum_thermal_conductivity": {"method": "Cahill and Pohl's formula, for comparison, with the speeds of sound from Voigt's averages of VASP's r²SCAN+rVV10 elastic constants. For those a learned potential proposed how the ions follow a strain.", "known_error": "It reads high. For about 35 chalcogenides, the value at 300 K was a median 1.3 times the measured one, and 1.1 to 2.1 for eight in ten. Such cells' Young's moduli average about 14% under the measured ones, so the speeds are probably a little low.", "longitudinal_and_transverse_speeds_km_per_s": [2.15, 1.19], "at_300_k_w_per_m_k": 0.23, "at_high_temperature_w_per_m_k": 0.23}, "thermodynamics": {"method": "Our harmonic sums over the same r²SCAN+rVV10 modes of our DFT code, at constant volume.", "known_error": "They weren't checked against measurements. They leave out anharmonicity, expansion, the glass transition and the configurational entropy.", "heat_capacity_j_per_g_k": {"100 K": 0.17, "150 K": 0.194, "200 K": 0.207, "250 K": 0.215, "300 K": 0.219, "400 K": 0.224, "500 K": 0.227, "600 K": 0.228}, "vibrational_entropy_at_300_k_j_per_k_and_mole_of_atoms": 45.6, "zero_point_energy_mev_per_atom": 24.9}, "vibrations": {"method": "Our sums over the same harmonic r²SCAN+rVV10 modes and Allen–Feldman diffusivities of our DFT code, with the cells pooled. A participation ratio is 1 where all atoms share a mode's energy equally.", "known_error": "They weren't checked against measurements. In four cells of various glasses, VASP's wavenumbers agreed within about 5 cm⁻¹ (root mean square). So small a cell describes the lowest band poorly, and overstates a localised mode's participation ratio.", "columns": ["per cent of the modes", "their mean diffusivity in mm²/s", "per cent of the conductivity at 300 K", "their mean participation ratio at Γ", "per cent of the infrared intensity at Γ, by the Born charges of cells 1, 3, 4 and 5"], "by_wavenumber_per_cm": {"0 to 50": [23.2, 0.254, 59.8, 0.4, 5.7], "50 to 100": [33.4, 0.1, 33.7, 0.36, 14.1], "100 to 150": [14.8, 0.024, 3.6, 0.14, 12.4], "150 to 200": [8.6, 0.007, 0.6, 0.05, 3.6], "200 to 250": [0.9, 0.001, 0.0, 0.04, 1.0], "250 to 300": [1.0, 0.001, 0.0, 0.03, 3.1], "300 to 350": [9.2, 0.016, 1.3, 0.06, 38.8], "350 to 400": [7.9, 0.017, 1.1, 0.06, 21.1], "400 to 450": [0.3, 0.0, 0.0, 0.03, 0.0], "450 to 500": [0.7, 0.0, 0.0, 0.02, 0.2]}}, "dielectric_response": {"method": "Perturbation theory in r²SCAN+rVV10 by our DFT code, on one shifted k-point, with the ions' part from the harmonic modes at Γ. One soft mode can dominate that part in a cell, so these are medians over cells 1, 3, 4 and 5.", "known_error": "These weren't checked against measurements, and defect levels in a quenched cell's gap can inflate them. In 99 chalcogenide cells the electronic constant was a median 6% above that of a method in VASP, and the static one 9%. In cells 1, 3, 4 and 5, the program warned that the k-points may be too few for this response.", "electronic_dielectric_constant": 12.4, "static_dielectric_constant": 20.8, "mean_born_charges_e": {"Si": 1.92, "Te": -0.48}}, "run_times": ["r²SCAN+rVV10 relaxation, perturbation theory with a field and Allen–Feldman sums in our DFT code, 4 runs (100 atoms): 2,645 to 2,776 s each on 16 vCPUs (AMD EPYC).", "r²SCAN+rVV10 relaxation, perturbation theory and Allen–Feldman sums in our DFT code, 2 runs (100 atoms): 3,020 to 3,388 s each on 16 vCPUs (AMD EPYC)."]}